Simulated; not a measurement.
{"series": "CH2C(O)CHCO* → CHC(O)CHCO* + H*, on the clean faces of conductors", "what_changes": "the face", "about": "These values are gathered from the members' own records, and the series may have further members that aren't given here. A pair of members is compared in the methods that have both. The methods disagree on it if two put it in opposite orders, each by more than any stated margin, and it's otherwise too close to tell if one is within that margin. Signs are counted likewise. A percentage is null where the mean size is within the margin. Agreement between methods doesn't show that they're right.", "quantities": [{"quantity": "the reaction's energy, in eV", "methods_and_checks": ["Plane-wave PAW DFT. rev-vdW-DF2 made the structures and vibrations, from starts that learned potentials proposed, and r²SCAN+rVV10, optB88-vdW and RPBE are single points on those structures. optB88-vdW is close kin to rev-vdW-DF2, so their agreement shows little, and RPBE has no dispersion, so it binds large fragments too weakly. A star marks what is adsorbed. Each fragment is alone in its cell on a clean face, where a film that grows is crowded and rough. Energies are electronic, with no zero-point energy unless they say so. Against 9 binding energies of H, O and small molecules on Ru, Rh and Ir, derived from measurements, the mean absolute error was 0.33 eV (29% of the mean size) in rev-vdW-DF2, 0.49 (43%) in r²SCAN+rVV10, 0.33 (29%) in optB88-vdW and 0.29 (25%) in RPBE. In rev-vdW-DF2, all of them were too strong. RPBE's error is mostly that of NH₃ and two alkanes, which it binds too weakly or not at all. In rev-vdW-DF2, 7 differences between them of over 0.2 eV (0.61 on average) were 25% off, and 100% had the right sign. So rev-vdW-DF2 missed our pass mark (0.2 eV and 25%, with differences under 50% off and 85% right in sign). Trends between faces are barely tested. No measured case had a halogen, a precursor or a large ligand, or was on Mo or a compound."], "members": [{"member": "Co(0001)", "rev-vdW-DF2": 0.31, "r²SCAN+rVV10": 0.56, "optB88-vdW": 0.36, "RPBE": 0.43}, {"member": "Rh(100)", "rev-vdW-DF2": 0.38, "r²SCAN+rVV10": 0.39, "optB88-vdW": 0.45, "RPBE": 0.35}, {"member": "Ru(10-11)", "rev-vdW-DF2": 0.14, "r²SCAN+rVV10": 0.1, "optB88-vdW": 0.25, "RPBE": 0.16}], "agreement": {"margin": 0.05, "all methods but RPBE": {"on_each_member's_sign": {"agree": 3, "disagree": 0}, "on_each_pair's_order": {"agree": 2, "disagree": 1}}, "all methods": {"on_each_member's_sign": {"agree": 3, "disagree": 0}, "on_each_pair's_order": {"agree": 2, "disagree": 1}}, "r²SCAN+rVV10 against rev-vdW-DF2": {"on_each_member's_sign": {"agree": 3, "disagree": 0}, "on_each_pair's_order": {"agree": 2, "disagree": 1}, "mean_difference": 0.0733, "mean_absolute_difference_as_percent_of_the_mean_size": 36.1, "mean_absolute_difference_in_changes_between_members_as_percent_of_their_mean_size": 120.8}, "optB88-vdW against rev-vdW-DF2": {"on_each_member's_sign": {"agree": 3, "disagree": 0}, "on_each_pair's_order": {"agree": 3, "disagree": 0}, "mean_difference": 0.0767, "mean_absolute_difference_as_percent_of_the_mean_size": 27.7, "mean_absolute_difference_in_changes_between_members_as_percent_of_their_mean_size": 25.0}, "RPBE against rev-vdW-DF2": {"on_each_member's_sign": {"agree": 3, "disagree": 0}, "on_each_pair's_order": {"agree": 2, "disagree": 1}, "mean_difference": 0.0367, "mean_absolute_difference_as_percent_of_the_mean_size": 20.5, "mean_absolute_difference_in_changes_between_members_as_percent_of_their_mean_size": 62.5}}}, {"quantity": "the barrier, as the rise from the reactants to the highest of them, the top and the products, in eV", "methods_and_checks": ["Plane-wave PAW DFT. rev-vdW-DF2 made the structures and vibrations, from starts that learned potentials proposed, and r²SCAN+rVV10, optB88-vdW and RPBE are single points on those structures. optB88-vdW is close kin to rev-vdW-DF2, so their agreement shows little, and RPBE has no dispersion, so it binds large fragments too weakly. A star marks what is adsorbed. Each fragment is alone in its cell on a clean face, where a film that grows is crowded and rough. Energies are electronic, with no zero-point energy unless they say so. Against 15 barriers of small molecules on Ru, Rh, Ir and NiAl, derived from measurements (three are those of functionals that match molecular beams, one of them RPBE), the mean absolute error was 0.41 eV (46% of the mean size) in rev-vdW-DF2, 0.50 (55%) in r²SCAN+rVV10, 0.35 (39%) in optB88-vdW and 0.16 (18%) in RPBE. On average rev-vdW-DF2 put the 7 from the gas 0.56 eV (77%) too low, the 5 splittings on the surface 0.29 eV (31%) too low and the 3 recombinations 0.28 eV (22%) too high. In rev-vdW-DF2, 29 differences between them of over 0.2 eV (0.87 on average) were 58% off, and 86% had the right sign. So rev-vdW-DF2 missed our pass mark (0.2 eV and 25%, with differences under 50% off and 85% right in sign). RPBE met it. Trends between faces are barely tested. No measured case had a halogen, a precursor or a large ligand, or was on Mo or a silicide."], "members": [{"member": "Co(0001)", "rev-vdW-DF2": 0.81, "r²SCAN+rVV10": 1.13, "optB88-vdW": 0.87, "RPBE": 0.96}, {"member": "Rh(100)", "rev-vdW-DF2": 0.96, "r²SCAN+rVV10": 1.02, "optB88-vdW": 1.05, "RPBE": 0.94}, {"member": "Ru(10-11)", "rev-vdW-DF2": 0.86, "r²SCAN+rVV10": 0.92, "optB88-vdW": 0.93, "RPBE": 0.86}], "agreement": {"margin": 0.05, "all methods but RPBE": {"on_each_member's_sign": {"agree": 3, "disagree": 0}, "on_each_pair's_order": {"agree": 1, "disagree": 2}}, "all methods": {"on_each_member's_sign": {"agree": 3, "disagree": 0}, "on_each_pair's_order": {"agree": 1, "disagree": 2}}, "r²SCAN+rVV10 against rev-vdW-DF2": {"on_each_member's_sign": {"agree": 3, "disagree": 0}, "on_each_pair's_order": {"agree": 1, "disagree": 1, "too_close_to_tell": 1}, "mean_difference": 0.147, "mean_absolute_difference_as_percent_of_the_mean_size": 16.7, "mean_absolute_difference_in_changes_between_members_as_percent_of_their_mean_size": 173.3}, "optB88-vdW against rev-vdW-DF2": {"on_each_member's_sign": {"agree": 3, "disagree": 0}, "on_each_pair's_order": {"agree": 2, "disagree": 0, "too_close_to_tell": 1}, "mean_difference": 0.0733, "mean_absolute_difference_as_percent_of_the_mean_size": 8.4, "mean_absolute_difference_in_changes_between_members_as_percent_of_their_mean_size": 20.0}, "RPBE against rev-vdW-DF2": {"on_each_member's_sign": {"agree": 3, "disagree": 0}, "on_each_pair's_order": {"agree": 1, "disagree": 0, "too_close_to_tell": 2}, "mean_difference": 0.0433, "mean_absolute_difference_as_percent_of_the_mean_size": 6.5, "mean_absolute_difference_in_changes_between_members_as_percent_of_their_mean_size": 113.3}}}]}